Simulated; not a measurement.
{"what": "Modifying a surface, as before an etch: added H, on bare InP(110)", "coverage": "18 H atoms in the cell, which is 12.2 per nm², or 3 for each (1×1) cell of the unreconstructed face", "series": "The coverage changes, through 2, 4, 6, 8, 12, 16, 18 and 24 in the cell.", "method": "Plane-wave PAW DFT in our DFT code, with a smooth cutoff centred on 570 eV, a Γ-centred 3×3 mesh, a dipole correction, and Gaussian smearing of 0.02 eV, extrapolated to zero. Slabs and gases were relaxed in r²SCAN+rVV10. RPBE, rev-vdW-DF2 and HSE06 are single points on the r²SCAN+rVV10 structures and lattice, and of those only rev-vdW-DF2 has dispersion. The cell keeps the untreated lattice, so a modified layer can be strained. Energies have no zero-point, thermal or spin–orbit terms, and none is a barrier. Each slab's energy had a search for lower electronic states, spin-polarised ones included (a lighter one in HSE06). Each gas is the lowest of a few shapes, in each functional's own lowest spin, which needn't be the measured ground state.", "starting_surface": "In₃₀P₃₀, over 147.0 Å². The slab was cut from the bulk crystal, with 5 atomic layers and a bare, relaxed back. The lowest 2 are held.", "search": "Basin hopping with short anneals, on the learned potentials PET-MAD-XS and PET-MAD-S (1.6), which have no spin, tried 18,485 structures, with the added atoms on the surface, in its bonds and beneath it. From the lowest, 400 more were tried on another learned potential. In at least one round the lowest there didn't count, as part of its layer had come off or stood too high. The lowest structures on like materials, at a neighbouring coverage (after a further search) and with other added elements were also tried here, first on a learned potential. The surface's own atoms could move, but none was added or lost. A structure didn't count if a molecule had come off (but for a hydride that hydrogen bonds hold), if two like added atoms had bonded, if one lay among the held atoms, or if it stood over 6 Å above the starting top. DFT calculated 20 of them and relaxed 15, with PET-MAD-S choosing the optimiser's steps. The lowest in this cell needn't be the real surface's form, nor one that it can reach.", "known_errors": "This kind's check against measurements passed for structures, and missed for energies and levels. In r²SCAN+rVV10, 25 bond lengths of adatoms on metals, Si and Ge were off by a mean 1.3% (0.03 Å), and the commonest site was right in all 30 layers, though for I on Ni(100) the lowest structure was a rebuilt one, and not the measured overlayer. It overbound H, O, Cl and I on metals by a mean 12% of the bond to the free atom (0.41 eV in 14 cases, against a mark of 8%), and by 28% in the four with a halogen. On those 14, rev-vdW-DF2 erred by 12% and RPBE by 5%. They take the lowest calculated coverage, which can be below the measured one. In r²SCAN+rVV10, eight changes of a work function, ionisation energy or electron affinity were off by a mean 38% (0.51 eV, against a mark of 25%), and 11 of 12 measured signs were right. The largest error was 87% (2.6 eV), for O on diamond, where the search found a rebuilt layer that the real surface needn't have. No binding energy was checked on a semiconductor. Against nine measured enthalpies of reactions among main-group gases, the bare electronic energies were off by a mean 2% (0.16 eV) in r²SCAN+rVV10, 8% in RPBE, 5% in rev-vdW-DF2 and 2% in HSE06. Against four of tungsten's fluorides, which also lack spin–orbit coupling, r²SCAN+rVV10 overbound by a mean 7% (0.9 eV). Removal energies haven't been checked against measurements, and aren't etch rates. They can jump by several eV between coverages, with how well the hole heals. Of about 1,600 whose remaining atoms another calculation also reached, a fifth were over 10% lower with the rest in its lowest known form. RPBE's removal energies can be far below the others'. In one test each on Si, TiN and HfO₂, relaxing the slabs in RPBE at its own volume raised them by 1, 5 and 19% (up to 0.65 eV), which closed under a fifth of that difference. A second search, twice as hard and from another seed, ended over 0.05 eV a cell above or below the first in 3 of 78 plain overlayers, and in 33 of 76 rebuilt layers. Those 33 differed by a median 3% of the mean reaction energy (0.04 eV), and four by over 10%. On the same structures and one k-point, VASP differed from our DFT code by a mean 0.7% in both 173 reaction energies (0.01 eV) and 100 removal energies (0.03 eV). Lower structures can still have been missed. A rebuilt layer's shift of levels depends on the structure that its search ended in, which all the methods share. In 76 such layers a second search moved it by a mean 22% (0.24 eV) in r²SCAN+rVV10, and by up to 2 eV, with a change of sign. It moved 78 plain overlayers' shifts by a mean 4%, and seven of those by 0.05 to 0.5 eV.", "lowest_structure_in_r²SCAN+rVV10": "Back bonds broken in the cell: 3. Added atoms that lie beneath a neighbour: 1. Atoms other than H, N, O, S and halogens that lie over 1.2 Å from the starting places that they best match: 1 In (up to 2.3 Å; 1 lifted by over 1.5 Å, and at most 2.2) and 1 P (up to 2.3 Å; 1 lifted by over 1.5 Å, and at most 2.2).", "reaction_energies_eV (negative is downhill)": [{"reaction": "1/2 H₂(g) → H(surface)", "mean_from_the_starting_surface": {"r²SCAN+rVV10": -0.04, "RPBE": 0.06, "rev-vdW-DF2": 0.0, "HSE06": -0.04}, "methods_on_its_sign": "they disagree", "mean_from_16_to_18_in_the_cell": {"r²SCAN+rVV10": 0.37, "RPBE": 0.39, "rev-vdW-DF2": 0.41, "HSE06": 0.37}}, {"reaction": "H(g) → H(surface)", "mean_from_the_starting_surface": {"r²SCAN+rVV10": -2.38, "RPBE": -2.23, "rev-vdW-DF2": -2.43, "HSE06": -2.31}, "methods_on_its_sign": "they agree"}], "taking_off_an_atom": {"about": "The energy to take one atom of the surface into the gas, alone or with ligands from within 5 Å. PET-MAD-S ranked up to 12 unlike atoms that have enough within that reach, mostly with only their own and the nearest others, and DFT relaxed what the easiest of those left behind. That had no further search, so each value is an upper bound on its reaction's energy in this cell. A lone atom was taken from a modified site. Bonds and moves are net changes, since a like atom can drop into the hole. Only these products were tried.", "from_this_surface": [{"leaves_as": "InH₂(g)", "its_unpaired_electrons_in_r²SCAN+rVV10": 1, "energy_eV": {"r²SCAN+rVV10": 3.85, "RPBE": 2.88, "rev-vdW-DF2": 3.5, "HSE06": 3.6}, "methods_on_the_sign": "they agree", "bonds_cut": {"In–P": 2}, "its_ligands": "It had 2 of its 2 ligands already.", "atoms_tried": 6, "largest_move_of_the_rest_Å": 1.66}, {"leaves_as": "InH₃(g)", "its_unpaired_electrons_in_r²SCAN+rVV10": 0, "energy_eV": {"r²SCAN+rVV10": 3.2, "RPBE": 2.05, "rev-vdW-DF2": 2.77, "HSE06": 2.85}, "methods_on_the_sign": "they agree", "bonds_cut": {"In–P": 2, "P–H": 1}, "net_bonds_gained_by_the_rest": {"P–P": 1}, "its_ligands": "It had 2 of its 3 ligands, and took 1 from other atoms.", "atoms_tried": 6, "largest_move_of_the_rest_Å": 1.4, "with_the_rest_in_its_lowest_known_form": {"about": "Another calculation reached a lower structure of the remaining atoms, by taking InH off the surface with added H (16 in the cell). Getting there from this one may take several hops, which weren't calculated.", "energy_eV": {"r²SCAN+rVV10": 2.22, "RPBE": 1.42, "rev-vdW-DF2": 1.9, "HSE06": 1.95}}}, {"leaves_as": "PH₃(g)", "its_unpaired_electrons_in_r²SCAN+rVV10": 0, "energy_eV": {"r²SCAN+rVV10": 0.25, "RPBE": -0.09, "rev-vdW-DF2": 0.21, "HSE06": 0.12}, "methods_on_the_sign": "they disagree, though the two with dispersion agree", "bonds_cut": {"In–P": 1}, "net_bonds_gained_by_the_rest": {"In–H": 1}, "its_ligands": "It had 3 of its 3 ligands already.", "atoms_tried": 6, "largest_move_of_the_rest_Å": 3.16}], "from_the_starting_surface": [{"leaves_as": "In(g)", "its_unpaired_electrons_in_r²SCAN+rVV10": 1, "energy_eV": {"r²SCAN+rVV10": 5.54, "RPBE": 4.17, "rev-vdW-DF2": 4.62, "HSE06": 5.3}, "methods_on_the_sign": "they agree", "bonds_cut": {"In–P": 3}, "net_bonds_gained_by_the_rest": {"P–P": 2, "In–P": -2}, "atoms_tried": 2, "largest_move_of_the_rest_Å": 1.55, "with_the_rest_in_its_lowest_known_form": {"about": "Another calculation reached a lower structure of the remaining atoms, by taking InO off the surface with added O (1 in the cell). Getting there from this one may take several hops, which weren't calculated.", "energy_eV": {"r²SCAN+rVV10": 5.02, "RPBE": 3.9, "rev-vdW-DF2": 4.41, "HSE06": 4.75}}}]}, "the_modified_layer": {"about": "All in r²SCAN+rVV10, as means over each group. For the surface's own atoms, two numbers are the values before and after the modification. Bonds are judged by distance. A back bond joins two of the starting surface's atoms, other than H and terminal groups, and counts as broken once it's 25% longer or another atom has gone into it. ICOHP (more negative for a stronger covalent bond, and not a bond energy) and the bond order ICOBI come from our DFT code's own, still provisional projection, and compare only between bonds of the same elements. Bader's charges are left out where their basins are in doubt. Löwdin's depend on the projection, and show only trends.", "added_atoms": [{"atoms": "9 H, bonded to 1 In", "height_over_those_Å": 1.06, "Bader_charge_e": -0.36, "Löwdin_charge_e": -0.14, "H–In": {"length_Å": 1.733, "ICOHP_eV": -5.0, "ICOBI": 0.89}}, {"atoms": "8 H, bonded to 1 P", "height_over_those_Å": 1.02, "Bader_charge_e": -0.49, "Löwdin_charge_e": 0.06, "H–P": {"length_Å": 1.414, "ICOHP_eV": -6.51, "ICOBI": 0.96}}, {"atoms": "1 H, bonded to 1 P, with at least one of those over 0.6 Å above it", "height_over_those_Å": -0.89, "Bader_charge_e": -0.48, "Löwdin_charge_e": 0.07, "H–P": {"length_Å": 1.404, "ICOHP_eV": -6.82, "ICOBI": 0.97}}], "lowest_and_highest_added_atom_over_the_starting_top_Å": [-1.27, 3.13], "mean_distance_to_the_nearest_like_added_atom_Å": {"H": 2.64}, "the_surface's_atoms": [{"atoms": "5 In, bonded to 1 H of the added atoms", "rise_Å": 0.41, "Bader_charge_e": [0.88, 1.0], "change_of_Löwdin_charge_e": -0.1, "back_bonds_an_atom": {"before": 3.2, "kept": 3.0, "broken": 0.2}, "kept_back_bonds": {"to": "P", "length_Å": [2.522, 2.561], "ICOHP_eV": [-4.78, -4.28], "ICOBI": [0.879, 0.778]}}, {"atoms": "1 In, bonded to 2 H of the added atoms", "rise_Å": 0.81, "Bader_charge_e": [0.87, 1.03], "change_of_Löwdin_charge_e": -0.14, "back_bonds_an_atom": {"before": 3.0, "kept": 2.0, "broken": 1.0}, "kept_back_bonds": {"to": "P", "length_Å": [2.514, 2.599], "ICOHP_eV": [-4.81, -3.92], "ICOBI": [0.883, 0.731]}}, {"atoms": "1 lifted In, bonded to 2 H of the added atoms", "rise_Å": 2.25, "Bader_charge_e": [0.87, 1.05], "change_of_Löwdin_charge_e": -0.09, "back_bonds_an_atom": {"before": 3.0, "kept": 2.0, "broken": 1.0}, "kept_back_bonds": {"to": "P", "length_Å": [2.509, 2.638], "ICOHP_eV": [-5.07, -3.74], "ICOBI": [0.967, 0.694]}}, {"atoms": "6 P, bonded to 1 H of the added atoms", "rise_Å": -0.27, "Bader_charge_e": [-0.85, -0.17], "change_of_Löwdin_charge_e": 0.17, "back_bonds_an_atom": {"before": 3.2, "kept": 3.0, "broken": 0.2}, "kept_back_bonds": {"to": "In", "length_Å": [2.533, 2.565], "ICOHP_eV": [-4.73, -4.34], "ICOBI": [0.889, 0.773]}}, {"atoms": "1 lifted P, bonded to 3 H of the added atoms", "rise_Å": 2.17, "Bader_charge_e": [-0.82, 1.62], "change_of_Löwdin_charge_e": 0.65, "back_bonds_an_atom": {"before": 3.0, "kept": 1.0, "broken": 2.0}, "kept_back_bonds": {"to": "In", "length_Å": [2.509, 2.712], "ICOHP_eV": [-5.07, -3.23], "ICOBI": [0.967, 0.59]}}], "broken_back_bonds_in_the_cell": 3}, "levels_eV": {"about": "The edges are the highest filled and lowest empty levels on the mesh, from the vacuum over the top face. The whole slab's are often states of its untreated back, so the upper half's take only levels with a third or more of their weight above about the starting slab's middle, and can jump by 1 eV or more as a level crosses that share. They are a thin slab's, which may be surface states, and aren't the bulk's ionisation energy or electron affinity.", "edges": {"r²SCAN+rVV10": {"before": {"whole_slab": [-5.41, -4.01], "upper_half": [-5.41, -4.01]}, "after": {"whole_slab": [-4.96, -3.31], "upper_half": [-5.16, -2.81]}}, "HSE06": {"before": {"whole_slab": [-5.6, -3.83], "upper_half": [-5.6, -3.83]}, "after": {"whole_slab": [-5.2, -3.16], "upper_half": [-5.42, -2.76]}}}, "rise_of_the_vacuum_level_over_the_held_atoms'_potential": {"r²SCAN+rVV10": -0.51, "RPBE": -0.42, "rev-vdW-DF2": -0.45, "HSE06": -0.46}}, "other_structures": {"others_that_r²SCAN+rVV10_relaxed_to_within_0.01_to_0.2_eV_a_cell": 4, "some_with_other_sites_or_bonds (which needn't be the next lowest)": [{"r²SCAN+rVV10_energy_above_this_one_eV_a_cell": 0.07, "added_atoms": "10 H bonded to 1 P; 8 H bonded to 1 In. Broken bonds of the surface's own: 4. New ones: 1."}, {"r²SCAN+rVV10_energy_above_this_one_eV_a_cell": 6.48, "added_atoms": "12 H bonded to 1 P; 6 H bonded to 1 In. Broken bonds of the surface's own: 0."}]}, "structure": {"about": "Relaxed in r²SCAN+rVV10, in Cartesian Å, and without its 36 deepest atoms.", "cell": [[12.486, 0.0, 0.0], [0.0, 11.772, 0.0], [0.0, 0.0, 28.0]], "added": ["H 1.36 6.67 13.91", "H 11.39 9.20 13.80", "H 10.08 7.51 13.77", "H 4.16 10.68 12.10", "H 8.34 10.66 12.09", "H 4.03 4.81 12.07", "H 10.18 8.81 12.06", "H 0.01 10.66 12.05", "H 7.40 4.24 11.88", "H 12.30 5.05 11.79", "H 6.22 8.09 11.59", "H 10.40 2.19 11.58", "H 2.10 2.19 11.58", "H 6.25 2.17 11.57", "H 9.64 6.21 11.47", "H 2.78 8.49 11.43", "H 10.56 7.70 9.88", "H 12.46 5.13 9.51"], "others": ["P 11.04 8.14 12.95", "In 0.61 6.46 12.37", "In 8.17 5.48 10.93", "In 4.15 5.83 10.67", "In 4.17 11.63 10.66", "In 8.31 11.63 10.65", "P 2.17 7.50 10.62", "In 0.01 11.66 10.62", "P 6.29 7.22 10.47", "P 10.40 1.35 10.44", "P 2.10 1.36 10.44", "P 6.24 1.34 10.42", "P 8.32 4.46 8.55", "P 4.18 4.44 8.52", "In 10.43 8.75 8.50", "P 4.17 10.26 8.50", "P 8.35 10.26 8.50", "P 12.46 10.31 8.46", "In 6.27 8.80 8.45", "In 10.33 2.93 8.43", "In 6.27 2.96 8.43", "In 2.15 2.93 8.43", "In 2.05 8.85 8.43", "P 12.48 4.32 8.35"]}, "beyond_DFT": {"method": "The RPA is exact exchange and the random-phase approximation's correlation on PBEsol's orbitals, in our DFT code, as single points without spin on the r²SCAN+rVV10 structures, and rSE adds renormalised single excitations. The slabs have one shifted k-point, or 2×2 where that needed a large correction, and 10 Å or more of vacuum, and the response a cutoff of 200 eV, with our DFT code's own corrections for the mesh and that cutoff. A 2×2 mesh moved three such energies by at most 2%, and six with large corrections by 1 to 22% (about 0.02 eV at most). 400 eV moved three on Si(100) by about 1%. These values haven't been checked against measurements.", "k_mesh": "1×1", "reaction": "1/2 H₂(g) → H(surface)", "mean_from_the_starting_surface_eV": {"RPA": 0.04, "RPA+rSE": 0.01}}, "run_times": ["r²SCAN+rVV10 relaxation of the starting surface in our DFT code, with other functionals' single points (60 atoms): 1,436 s on 16 vCPUs (AMD EPYC 9755).", "r²SCAN+rVV10 relaxations of a gas in our DFT code, with other functionals' single points, 6 runs (1 to 4 atoms): 29 to 712 s each on 8 vCPUs (AMD EPYC, Intel Xeon).", "relaxations with the treatment undone, on the learned potential PET-MAD-S (1.6): 39 s on 16 vCPUs (Intel Xeon).", "r²SCAN+rVV10 relaxations of the surfaces that products leave behind, in our DFT code, with other functionals' single points (59 atoms): 3,367 s on 16 vCPUs (AMD EPYC).", "HSE06 single points in our DFT code, from r²SCAN+rVV10's states (59 atoms): 3,872 s on 32 vCPUs (AMD EPYC 9755).", "basin hopping on the learned potentials PET-MAD-XS and PET-MAD-S (1.6), 3 runs (78 atoms): 1,922 to 3,349 s each on 16 vCPUs (AMD EPYC).", "random changes to structures, with no calculation, 2 runs: 4 to 5 s each on 4 vCPUs (Intel Xeon).", "relaxations with a learned potential, and not DFT, 5 runs (78 atoms): 2 to 40 s each on one shared H100.", "r²SCAN+rVV10 relaxations of a coverage's candidates in our DFT code, with other functionals' single points (78 atoms): 7,579 s on 16 vCPUs (Intel Xeon).", "r²SCAN+rVV10 relaxations of the surfaces that products leave behind, in our DFT code, with other functionals' single points (75 atoms): 3,301 s on 32 vCPUs (AMD EPYC).", "HSE06 single points in our DFT code, from r²SCAN+rVV10's states (78 atoms): 136 s on one H100.", "a look for atoms to remove, on the learned potential PET-MAD-S (1.6): 61 s on 32 vCPUs (AMD EPYC 9755).", "the RPA on PBEsol's orbitals, in our DFT code, 3 runs (2 to 78 atoms): 11 to 60 s each on one H100."]}